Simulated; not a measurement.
{"formula": "Ba3Ir3In", "space_group": "Cmcm", "property": "Bader charges", "method": {"name": "r²SCAN, with Bader's analysis of the density", "program": "our DFT code", "known_error": "In our tests on over 100 crystals, our DFT code's and VASP's mean charges of an element differed by 0.01 e in the median, and by about 0.3 e at most, in perchlorates, where our DFT code's match a calculation with all the electrons."}, "notes": ["A Bader charge is not an oxidation state: in a salt it's usually smaller, and in an alloy it also counts how the atoms share the space.", "Our own script averages the atoms' charges, and gives any maximum of the density on a bond between two like atoms of a non-metal or metalloid to those atoms.", "Electrons between the atoms, as in an electride, count as an atom's unless the density has a maximum there.", "The values leave out spin–orbit coupling."], "values": {"mean_charges_e": {"Ba": 1.16, "Ir": -1.2, "In": 0.13}, "mean_basin_volumes_Å3": {"Ba": 27.5, "Ir": 29.1, "In": 25.2}}, "structure": {"cell": {"a": 4.587, "b": 11.758, "c": 14.456}, "sites": [["Ba", "4c", 0, 0.0173, 0.25], ["Ba", "8f", 0, 0.2742, 0.6093], ["Ir", "4c", 0, 0.3413, 0.25], ["Ir", "8f", 0, 0.433, 0.0939], ["In", "4a", 0, 0, 0]], "relaxed_in": "r²SCAN", "starting_structure": "a calculated one from the Alexandria database"}, "ground_state": {"method": "r²SCAN", "program": "our DFT code", "energy_above_hull_meV_per_atom": 98, "magnetic_order": "none"}, "run_times": {"this_property": ["Our DFT code, r²SCAN single point with Bader charges (14 atoms, 288 k-points): 31 s on 16 vCPUs (Intel Xeon)."]}}